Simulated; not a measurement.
{"formula": "La2ZnAl", "space_group": "P4/mmm", "property": "electric field gradients and quadrupole couplings", "method": {"name": "r²SCAN", "program": "dft", "known_error": "In our tests on 74 crystals, 83 quadrupole couplings of various elements lay typically 10% from the measured ones, and within 25% four times in five, though small ones can be far off."}, "notes": ["The gradients are for atoms at rest. Vzz is the tensor's principal value of largest size. A coupling is the size of eQVzz/h, for the isotope's tabulated quadrupole moment Q (Stone, IAEA, INDC(NDS)-0833, 2021)."], "caution": "Some of these results are doubtful; see the notes after them.", "structure": {"cell": {"a": 3.742, "c": 7.75}, "sites": [["La", "2g", 0, 0, 0.2466], ["Zn", "1c", 0.5, 0.5, 0], ["Al", "1d", 0.5, 0.5, 0.5]], "relaxed_in": "r²SCAN", "starting_structure": "a calculated one from the Materials Project"}, "values": {"sites": {"La": {"Vzz_1e21_V_per_m2": -3.24, "asymmetry": 0.0, "isotope": "139La", "quadrupole_coupling_size_MHz": 16.2, "highest_NQR_line_MHz": 3.46}, "Zn": {"Vzz_1e21_V_per_m2": 0.64, "asymmetry": 0.0, "isotope": "67Zn", "quadrupole_coupling_size_MHz": 1.89, "highest_NQR_line_MHz": 0.568}, "Al": {"Vzz_1e21_V_per_m2": -1.21, "asymmetry": 0.0, "Vzz_axis": "along c", "isotope": "27Al", "quadrupole_coupling_size_MHz": 4.3, "highest_NQR_line_MHz": 1.29}}}, "ground_state": {"method": "r²SCAN", "program": "dft", "energy_above_hull_meV_per_atom": 43, "magnetic_order": "none"}, "notes_on_the_results": {"notes": ["By Löwdin's projections, Al's p orbital along the axis of Vzz holds 0.82 electrons, and the two across it 0.68 each on average. These counts move charge from anions to cations, so they compare only between sites with like neighbours, and to about 0.03 electron. In our tests an imbalance of under 0.2 electron followed the gradient poorly.", "At La and Zn, a coarser mesh of k-points may change the gradient by up to a quarter, or by 0.04 × 10²¹ V/m² where it is small."]}, "run_times": {"this_property": ["r²SCAN single point with electric field gradients (4 atoms, 8,820 k-points): 15 s on 16 vCPUs (AMD EPYC).", "r²SCAN single point with electric field gradients (4 atoms, 3,584 k-points): 25 s on 4 vCPUs (AMD EPYC).", "r²SCAN single point (4 atoms, 1,960 k-points): 18 s on 4 vCPUs (AMD EPYC).", "Together these used 6.9 vCPU-minutes."]}}